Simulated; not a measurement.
{"formula": "LaMg2", "space_group": "P6_3/mmc", "property": "optical response and colour of a metal", "method": {"name": "r²SCAN", "program": "dft", "known_error": "In our tests on 21 metals, its reflectance near 633 nm missed the measured one by 4 percentage points in the median, but by 19 to 28 in copper, TiN and AuAl₂, and in an earlier test by 38 in VN."}, "notes": ["The spectrum is that of independent particles, without local fields or spin–orbit coupling. The free electrons' damping isn't calculated, but taken as 0.1 eV. The transitions between bands are smeared by 0.1 eV, and their lifetimes, which would smooth peaks and dips, are left out.", "A reflectance is a flat surface's at normal incidence, and the colour is that of its mirror reflection in daylight. They and ε are means over polarisations. The film is free-standing and has that mean ε, and the sunlight is AM1.5G. The sphere is far smaller than the wavelength, and a value for a range is a mean over photon energy.", "r²SCAN misplaces the f levels of La, so the transitions from or to them are unreliable.", "The lowest plasmon is taken as the first energy at which ε₁ rises through zero with an ε₂ under 2, or under 5 if that zero is sharp. The strongest peak of energy loss can lie far higher. Over 8 eV ε₁ often grazes zero, so the plasmon can be many eV wide, and another zero could have counted. Its energy hasn't been tested against measurement.", "The remaining notes are on the crystal's structure and ground state.", "A real form can lie above another if it is made at high pressure or temperature. DFT can also misrank two forms, as r²SCAN puts rutile above anatase, and hcp Co above bcc."], "structure": {"cell": {"a": 6.239, "c": 10.103}, "sites": [["La", "4f", "1/3", "2/3", 0.0708], ["Mg", "2a", 0, 0, 0], ["Mg", "6h", 0.8306, 0.6612, 0.25]], "relaxed_in": "r²SCAN", "starting_structure": "a calculated one from the Materials Project"}, "values": {"unscreened_plasma_energy_of_free_electrons_eV": 2.47, "least_unscreened_plasma_energy_over_polarisations_eV": 2.25, "polarisation_of_plasmon_and_onset": "across c", "lowest_plasmon_eV": 10.63, "interband_onset_eV": null, "reflectance_percent": {"450 nm": 62, "550 nm": 69, "633 nm": 69, "650 nm": 68}, "permittivity_at_633_nm": {"ε1": -13, "ε2": 18}, "interband_ε2": {"0.5 eV": 105, "0.75 eV": 69, "1 eV": 40, "1.25 eV": 32, "1.5 eV": 25, "2 eV": 16, "3 eV": 6.8, "5 eV": 5.6}, "plasmonic_quality_−ε1/ε2_at_633_nm": 0.74, "colour_CIELAB": {"L*": 86, "a*": -1, "b*": 6, "C*": 6}, "sunlight_absorbed_by_an_opaque_piece_percent": 32, "daylight_through_a_10_nm_film_percent": 31, "width_of_hyperbolic_range_eV": 0.0, "absorption_of_a_small_sphere_in_water_um2_per_um3": {"400 to 700 nm": 25, "700 to 1350 nm": 4.5}, "mean_interband_ε2_from_800_to_2500_nm": 49}, "ground_state": {"method": "r²SCAN", "program": "dft", "energy_above_hull_meV_per_atom": 13, "magnetic_order": "none"}, "notes_on_the_results": {"notes": ["The free electrons' plasma energy is 2.47 eV (2.6 across c and 2.2 along c). The plasmon is given for light polarised across c, where the crystal conducts best. With the transitions between bands, the lowest plasmon lies at 10.63 eV, where that polarisation's ε₁ rises through zero and ε₂, with the free electrons' part, is 0.22.", "Up to 8 eV, the mean ε₂ of the transitions between bands has a local peak of 7.2 at 3.9 eV. For light polarised across c, the ε₂ of the transitions between bands is already over 1 at 0.3 eV, the lowest energy that is looked at, so no onset is given. A clear window, in which it stays under 1 just above the plasmon, is looked for only where the plasmon lies under 5 eV.", "At 633 nm, depending on the polarisation, it reflects 68% across c and 70% along c, a contrast of 2 points.", "Between 0.5 and 5 eV, a small sphere of it in water absorbs with its most prominent peak at 3.55 eV, where its cross-section for each volume is 71 μm² per μm³ and ε is −3.0 + 4.9i for the polarisation that absorbs most. By 5 eV that cross-section has risen further, to 94. The sphere's plasmon needs ε₁ near −3.5 and a small ε₂.", "The remaining notes are on the crystal's structure and ground state.", "The crystal lies 13 meV per atom above another structure of this formula, a measured one (COD 2206344) in space group Fd-3m."]}, "run_times": {"this_property": ["r²SCAN single point with independent-particle optics (12 atoms, 245 k-points, 141 empty bands): 25 min on 4 vCPUs (AMD EPYC)."]}}